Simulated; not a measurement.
{"material": "amorphous Nb₂Ti₂O₉ on InGaAs₂", "family": "amorphous insulators on silicon, germanium and other cubic channels", "design": {"channel": "InGaAs2", "host": "Ti", "guest": "Nb", "share": 0.5, "nitrogen": 0}, "what": "one cell of amorphous Nb₂Ti₂O₉", "formula": "Nb16Ti16O72", "method": "Quenched from the melt with the learned potential PET-MAD, which also gave the vibrations, and relaxed with its cell in r²SCAN (our DFT code). The gap with vibrations is from one snapshot, so its difference from the gap at rest is noisy. A gap is at Γ. It passes over one filled level for every 20 anions, and up to as many empty ones that are spread over fewer than ten atoms. The optical permittivity is from r²SCAN in VASP.", "check_against_measurements": {"summary": "This method failed its check, against internal photoemission from one group on 12 channels and photoemission from seven groups on silicon. Between channels, a change in the insulator's conduction edge over the channel's valence edge was 0.68 eV off (root mean square), where 0.5 was allowed and predicting no change gives 0.70. A change of insulator was 0.69 eV off for electrons, against 0.64, and 0.87 for holes, against 0.92. Without silica, both were about twice as far off as predicting no change. Against internal photoemission, the conduction edges of insulators other than silica lay 0.5 eV too low on silicon, on average, and 0.5 eV too high on germanium. Barriers for holes were 0.7 eV too high on average, and Al₂O₃'s and HfO₂'s on silicon 0.9 to 2.3 eV too high. Nine of the alloy channels weren't compared, SiGe among them. The channel's gap, which the barrier for electrons subtracts, is unchecked, as are the density, the permittivity and the bonds.", "properties": {}}, "caveats": ["By our own rule, a cell is partly crystallised if its cations' strongest Bragg peak is over half a perfect crystal's. Glassy ones have 0.15 to 0.4 of it, and some lie between.", "The hybrid's gaps of these glasses can miss those of real films by about 2 eV either way. Silica's is 9.9 eV against a measured 8.9 (Afanas'ev and Stesmans, 2000)."], "quench_ps": 13.8, "partly_crystallised": false, "density_g_cm3": 3.282, "optical_permittivity_zz": 3.899, "gap_ev": {"r2scan": 3.395, "hse06": 4.519, "dielectric_dependent_pbe0": 5.343, "dielectric_dependent_pbe0_with_vibrations": 5.081}, "cations": {"Nb": {"anions_around": 5.438, "median_bond_angstrom": 1.939}, "Ti": {"anions_around": 5.375, "median_bond_angstrom": 1.902}}, "largest_force_left_ev_angstrom": 0.048, "structure_from_learned_potential": {"lattice_angstrom": [[12.018, 0.0, 0.0], [0.0, 12.018, 0.0], [0.0, 0.0, 12.018]], "sites_fractional": [["O", 0.9789, 0.6309, 0.6614], ["O", 0.6832, 0.205, 0.205], ["Ti", 0.6208, 0.8434, 0.8957], ["O", 0.5531, 0.5582, 0.988], ["Nb", 0.0104, 0.8655, 0.1472], ["O", 0.1088, 0.8178, 0.265], ["O", 0.879, 0.2834, 0.7797], ["O", 0.8886, 0.768, 0.1347], ["O", 0.4058, 0.4639, 0.3511], ["O", 0.1705, 0.1264, 0.2549], ["O", 0.8405, 0.4782, 0.6041], ["O", 0.7909, 0.1421, 0.0261], ["Ti", 0.958, 0.4623, 0.9627], ["O", 0.6349, 0.3531, 0.0217], ["O", 0.1791, 0.8304, 0.5416], ["Ti", 0.5242, 0.2793, 0.6862], ["Nb", 0.8737, 0.1723, 0.8982], ["O", 0.4804, 0.6938, 0.3908], ["Ti", 0.5022, 0.3106, 0.9423], ["O", 0.5574, 0.7273, 0.8277], ["Ti", 0.9988, 0.6458, 0.8124], ["O", 0.2414, 0.5147, 0.0675], ["Nb", 0.7272, 0.477, 0.3286], ["Nb", 0.7968, 0.4128, 0.7313], ["O", 0.0114, 0.1571, 0.9821], ["Ti", 0.8691, 0.8899, 0.7225], ["O", 0.9332, 0.2124, 0.207], ["O", 0.669, 0.3335, 0.693], ["O", 0.1756, 0.8959, 0.8353], ["O", 0.4175, 0.9874, 0.5303], ["O", 0.6783, 0.3428, 0.3916], ["O", 0.7955, 0.0067, 0.641], ["O", 0.3211, 0.8045, 0.7156], ["Nb", 0.8115, 0.2601, 0.134], ["O", 0.4857, 0.335, 0.5463], ["O", 0.4177, 0.6304, 0.1574], ["Ti", 0.8479, 0.701, 0.002], ["Nb", 0.3222, 0.1623, 0.2561], ["O", 0.3647, 0.6314, 0.8901], ["O", 0.5609, 0.4234, 0.2073], ["O", 0.4795, 0.2397, 0.3057], ["Nb", 0.4879, 0.5798, 0.2883], ["Nb", 0.2237, 0.3618, 0.0328], ["O", 0.3119, 0.1737, 0.4176], ["Nb", 0.3852, 0.9581, 0.0347], ["O", 0.2726, 0.2668, 0.9107], ["O", 0.6982, 0.5305, 0.7952], ["Nb", 0.6708, 0.045, 0.7215], ["O", 0.524, 0.7972, 0.5859], ["O", 0.5761, 0.1429, 0.6379], ["O", 0.374, 0.0313, 0.1805], ["O", 0.5294, 0.9145, 0.0036], ["Ti", 0.5609, 0.6633, 0.5271], ["Ti", 0.6576, 0.5027, 0.0827], ["O", 0.9741, 0.0078, 0.1713], ["O", 0.5915, 0.52, 0.4201], ["O", 0.9885, 0.6142, 0.9785], ["O", 0.9202, 0.4973, 0.8203], ["O", 0.709, 0.6647, 0.5355], ["Ti", 0.3123, 0.1567, 0.8146], ["O", 0.875, 0.3318, 0.9963], ["O", 0.3089, 0.8293, 0.9953], ["O", 0.7902, 0.5583, 0.0238], ["Ti", 0.2692, 0.7559, 0.8538], ["Nb", 0.3207, 0.1067, 0.5579], ["O", 0.8447, 0.7873, 0.624], ["O", 0.175, 0.0532, 0.5678], ["O", 0.0227, 0.9151, 0.6853], ["O", 0.3215, 0.0132, 0.7089], ["O", 0.1601, 0.1052, 0.8088], ["Ti", 0.5195, 0.364, 0.4069], ["O", 0.3983, 0.4055, 0.0077], ["Nb", 0.0884, 0.0164, 0.9162], ["Nb", 0.8675, 0.6404, 0.5477], ["O", 0.8386, 0.5452, 0.4038], ["Nb", 0.0697, 0.8266, 0.4224], ["O", 0.5005, 0.4134, 0.808], ["Nb", 0.1754, 0.9255, 0.6707], ["O", 0.7156, 0.7711, 0.9854], ["O", 0.9886, 0.9427, 0.4287], ["O", 0.5392, 0.9489, 0.7609], ["Ti", 0.383, 0.5609, 0.0247], ["O", 0.9314, 0.0273, 0.85], ["O", 0.4883, 0.2045, 0.0546], ["Ti", 0.0672, 0.1471, 0.1429], ["O", 0.3446, 0.2204, 0.6687], ["O", 0.1663, 0.0475, 0.048], ["O", 0.1471, 0.6773, 0.8232], ["O", 0.9008, 0.7568, 0.8474], ["O", 0.7863, 0.4154, 0.1913], ["O", 0.971, 0.7068, 0.4476], ["O", 0.7223, 0.1372, 0.8277], ["Nb", 0.5488, 0.5681, 0.8019], ["O", 0.5134, 0.5818, 0.6514], ["O", 0.3113, 0.2828, 0.1661], ["Ti", 0.4393, 0.8966, 0.658], ["O", 0.0511, 0.8689, 0.0015], ["O", 0.1144, 0.2911, 0.1193], ["O", 0.7347, 0.9082, 0.8128], ["O", 0.3587, 0.0515, 0.9218], ["O", 0.4793, 0.2082, 0.8268], ["O", 0.6525, 0.5948, 0.225], ["Ti", 0.5536, 0.2714, 0.1723], ["O", 0.0944, 0.41, 0.9436]]}, "structure_after_r2scan": {"lattice_angstrom": [[12.205, 0.129, -0.223], [0.129, 11.846, -0.094], [-0.223, -0.094, 11.918]], "sites_fractional": [["O", 0.9776, 0.6198, 0.668], ["O", 0.6932, 0.1987, 0.2103], ["Ti", 0.6224, 0.8491, 0.8917], ["O", 0.5513, 0.5556, 0.9917], ["Nb", 0.021, 0.8639, 0.1461], ["O", 0.1132, 0.8044, 0.2669], ["O", 0.8675, 0.2803, 0.7826], ["O", 0.8948, 0.7765, 0.1297], ["O", 0.4077, 0.4697, 0.3467], ["O", 0.1793, 0.1348, 0.2521], ["O", 0.8237, 0.4821, 0.6115], ["O", 0.7959, 0.1357, 0.0287], ["Ti", 0.9581, 0.4554, 0.9651], ["O", 0.6373, 0.3478, 0.0266], ["O", 0.1735, 0.8343, 0.5438], ["Ti", 0.5154, 0.2847, 0.6879], ["Nb", 0.8698, 0.17, 0.8984], ["O", 0.4849, 0.7014, 0.39], ["Ti", 0.5046, 0.3082, 0.9457], ["O", 0.5544, 0.7315, 0.8284], ["Ti", 0.0013, 0.6409, 0.8214], ["O", 0.2419, 0.5212, 0.0523], ["Nb", 0.7236, 0.4725, 0.3349], ["Nb", 0.7834, 0.4155, 0.7363], ["O", 0.0112, 0.1578, 0.9781], ["Ti", 0.868, 0.9018, 0.7203], ["O", 0.9408, 0.2172, 0.2108], ["O", 0.6593, 0.331, 0.6939], ["O", 0.1783, 0.8923, 0.8293], ["O", 0.409, 0.9794, 0.5305], ["O", 0.6736, 0.338, 0.3943], ["O", 0.7906, 0.0152, 0.6405], ["O", 0.327, 0.7995, 0.7154], ["Nb", 0.8145, 0.2562, 0.1376], ["O", 0.4782, 0.34, 0.546], ["O", 0.4166, 0.6333, 0.1545], ["Ti", 0.8488, 0.7009, 0.0016], ["Nb", 0.3292, 0.1657, 0.2519], ["O", 0.3746, 0.6211, 0.8761], ["O", 0.5615, 0.4241, 0.2102], ["O", 0.4813, 0.2409, 0.3034], ["Nb", 0.4903, 0.5841, 0.2862], ["Nb", 0.2232, 0.3633, 0.0282], ["O", 0.3217, 0.1756, 0.4148], ["Nb", 0.3935, 0.9548, 0.0341], ["O", 0.2651, 0.2654, 0.9072], ["O", 0.6858, 0.5265, 0.8064], ["Nb", 0.6638, 0.048, 0.7194], ["O", 0.5311, 0.802, 0.5926], ["O", 0.5615, 0.1399, 0.6365], ["O", 0.378, 0.0287, 0.1794], ["O", 0.537, 0.9184, 0.0055], ["Ti", 0.5661, 0.6681, 0.5278], ["Ti", 0.6607, 0.5038, 0.0863], ["O", 0.992, 0.0105, 0.1694], ["O", 0.5916, 0.5213, 0.424], ["O", 0.989, 0.6082, 0.9867], ["O", 0.9101, 0.4964, 0.8257], ["O", 0.7116, 0.6698, 0.5367], ["Ti", 0.3125, 0.1546, 0.8113], ["O", 0.8718, 0.3287, 0.0001], ["O", 0.3209, 0.8227, 0.9893], ["O", 0.7882, 0.5605, 0.0307], ["Ti", 0.2702, 0.7542, 0.8482], ["Nb", 0.3199, 0.1082, 0.5548], ["O", 0.855, 0.7906, 0.6219], ["O", 0.1754, 0.0633, 0.5609], ["O", 0.0198, 0.9296, 0.6811], ["O", 0.321, 0.0159, 0.7094], ["O", 0.157, 0.0977, 0.8012], ["Ti", 0.5177, 0.3681, 0.4086], ["O", 0.3971, 0.403, 0.0057], ["Nb", 0.0905, 0.0156, 0.9151], ["Nb", 0.8696, 0.6392, 0.5519], ["O", 0.8378, 0.5362, 0.41], ["Nb", 0.0671, 0.8135, 0.4211], ["O", 0.4948, 0.4108, 0.806], ["Nb", 0.1679, 0.9377, 0.6686], ["O", 0.7197, 0.7761, 0.9813], ["O", 0.9819, 0.9289, 0.4164], ["O", 0.537, 0.9547, 0.7669], ["Ti", 0.3838, 0.5603, 0.019], ["O", 0.929, 0.0216, 0.8506], ["O", 0.4909, 0.2031, 0.0593], ["Ti", 0.0723, 0.1558, 0.1413], ["O", 0.3398, 0.2245, 0.6683], ["O", 0.1716, 0.0568, 0.0427], ["O", 0.149, 0.6715, 0.8288], ["O", 0.9045, 0.754, 0.8519], ["O", 0.7821, 0.4125, 0.1959], ["O", 0.9739, 0.6933, 0.4503], ["O", 0.7137, 0.1389, 0.8311], ["Nb", 0.5357, 0.571, 0.8023], ["O", 0.514, 0.5837, 0.6486], ["O", 0.309, 0.286, 0.1598], ["Ti", 0.4366, 0.8952, 0.6626], ["O", 0.0665, 0.8672, 0.002], ["O", 0.1129, 0.3017, 0.1164], ["O", 0.7335, 0.9066, 0.8034], ["O", 0.3585, 0.0507, 0.9241], ["O", 0.4744, 0.2053, 0.83], ["O", 0.6513, 0.5956, 0.2286], ["Ti", 0.5638, 0.2682, 0.1772], ["O", 0.0914, 0.4074, 0.9341]]}, "run_times": ["r²SCAN and HSE06 on the channel's crystal in our DFT code (8 atoms): 279 s on 16 vCPUs (AMD EPYC).", "melt, quench and vibrations of the glass with PET-MAD, 6 runs (104 atoms): 1,582 to 1,771 s each on 4 vCPUs (AMD EPYC).", "r²SCAN relaxation of the glass in our DFT code, 6 runs (104 atoms): 267 to 966 s each on 16 vCPUs (AMD EPYC, Intel Xeon).", "levels of the glass in our DFT code, once with HSE06 and twice with dielectric-dependent PBE0, 6 runs (104 atoms): 393 to 732 s each on 16 vCPUs (AMD EPYC, Intel Xeon).", "melt and quench of the insulator on the channel with PET-MAD, 10 runs (243 atoms): 1,373 to 2,457 s each on 16 vCPUs (AMD EPYC).", "r²SCAN relaxation of the stack in our DFT code, 10 runs (243 atoms): 289 to 676 s each on 16 vCPUs (AMD EPYC, Intel Xeon)."]}